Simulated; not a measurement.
{"formula": "Li6CoFe(CO3)2(PO4)2", "space_group": "Pm", "property": "Bader charges", "method": {"name": "r²SCAN+U (U = 2.3 eV on Co and 2.5 eV on Fe), with Bader's analysis of the density", "program": "our DFT code", "known_error": "In our tests on over 100 crystals, our DFT code's and VASP's mean charges of an element differed by 0.01 e in the median, and by about 0.3 e at most, in perchlorates, where our DFT code's match a calculation with all the electrons."}, "notes": ["Sites are numbered by element in the order of the structure's list, and are given only where an element's atoms differ by 0.05 e or more.", "A Bader charge is not an oxidation state: in a salt it's usually smaller, and in an alloy it also counts how the atoms share the space.", "Our own script averages the atoms' charges, and gives any maximum of the density on a bond between two like atoms of a non-metal or metalloid to those atoms.", "The remaining notes are on the crystal's structure and ground state.", "In our tests on oxides, the gap in r²SCAN with a U missed measured ones by 0.5 eV on average, and was about as often too wide as too narrow.", "r²SCAN+U can choose the wrong magnetic order, or give one to a crystal that really has none."], "structure": {"cell": {"a": 4.942, "b": 6.345, "c": 8.45, "beta": 96.78}, "sites": [["Li", "1a", 0, 0, 0], ["Li", "1b", 0.3967, 0.5, 0.2072], ["Li", "2c", 0.4693, 0.2377, 0.8309], ["Li", "2c", 0.9312, 0.2672, 0.3762], ["Co", "1a", 0.4147, 0, 0.4336], ["Fe", "1b", 0.9855, 0.5, 0.7718], ["C", "1a", 0.5307, 0, 0.1437], ["C", "1b", 0.8637, 0.5, 0.0663], ["P", "1a", 0.9333, 0, 0.6932], ["P", "1b", 0.4657, 0.5, 0.5112], ["O", "1a", 0.0384, 0, 0.5313], ["O", "1a", 0.2809, 0, 0.1689], ["O", "1a", 0.6026, 0, 0.0025], ["O", "1a", 0.618, 0, 0.6705], ["O", "1a", 0.7124, 0, 0.268], ["O", "1b", 0.1133, 0.5, 0.0407], ["O", "1b", 0.3678, 0.5, 0.6753], ["O", "1b", 0.6794, 0.5, 0.9434], ["O", "1b", 0.7814, 0.5, 0.5311], ["O", "1b", 0.7941, 0.5, 0.208], ["O", "2c", 0.0403, 0.1881, 0.7996], ["O", "2c", 0.356, 0.3117, 0.4062]], "relaxed_in": "r²SCAN+U (U = 2.3 eV on Co and 2.5 eV on Fe)", "starting_structure": "a calculated one from the Alexandria database"}, "values": {"mean_charges_e": {"Li": 0.91, "Co": 1.45, "Fe": 1.51, "C": 2.35, "P": 3.87, "O": -1.49}, "charges_of_unlike_sites_e": {"O1": -1.59, "O2": -1.33, "O3": -1.39, "O4": -1.58, "O5": -1.34, "O6": -1.34, "O7": -1.6, "O8": -1.36, "O9": -1.59, "O10": -1.4, "O11": -1.59, "O12": -1.58}, "mean_basin_volumes_Å3": {"Li": 3.4, "Co": 9.6, "Fe": 9.8, "C": 3.3, "P": 2.7, "O": 15.1}}, "ground_state": {"method": "r²SCAN+U", "program": "our DFT code", "energy_above_hull_meV_per_atom": 52, "magnetic_order": "antiferromagnetic"}, "run_times": {"this_property": ["Our DFT code, r²SCAN+U single point with Bader charges (52 atoms, 72 k-points, spin-polarised): 3.1 min on 16 vCPUs (Intel Xeon)."]}}